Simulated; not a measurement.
{"formula": "Rb2V4O9", "space_group": "P4_2/m", "property": "Bader charges", "method": {"name": "r²SCAN+U (U = 1 eV on V), with Bader's analysis of the density", "program": "our DFT code", "known_error": "In our tests on over 100 crystals, our DFT code's and VASP's mean charges of an element differed by 0.01 e in the median, and by about 0.3 e at most, in perchlorates, where our DFT code's match a calculation with all the electrons."}, "notes": ["Sites are numbered by element in the order of the structure's list, and are given only where an element's atoms differ by 0.05 e or more.", "A Bader charge is not an oxidation state: in a salt it's usually smaller, and in an alloy it also counts how the atoms share the space.", "Our own script averages the atoms' charges, and gives any maximum of the density on a bond between two like atoms of a non-metal or metalloid to those atoms.", "The remaining notes are on the crystal's structure and ground state.", "r²SCAN+U can choose the wrong magnetic order, or give one to a crystal that really has none.", "A U can give moments to a compound with one d electron that really has none, as it does the metal SrVO₃, and VO₂, whose ions really pair."], "caution": "The crystal's structure or ground state is in some doubt; see the notes after the results.", "structure": {"cell": {"a": 5.657, "c": 14.894}, "sites": [["Rb", "4j", 0.2465, 0.2692, 0], ["V", "8k", 0.1457, 0.2881, 0.3008], ["O", "2e", 0, 0, 0.25], ["O", "8k", 0.1878, 0.6231, 0.2869], ["O", "8k", 0.2275, 0.7749, 0.0967]], "relaxed_in": "r²SCAN+U (U = 1 eV on V)", "starting_structure": "a calculated one from the Materials Project"}, "values": {"mean_charges_e": {"Rb": 0.9, "V": 2.09, "O": -1.13}, "charges_of_unlike_sites_e": {"O1": -1.25, "O2": -1.23, "O3": -1.0}, "mean_basin_volumes_Å3": {"Rb": 27.5, "V": 8.0, "O": 16.8}}, "ground_state": {"method": "r²SCAN+U", "program": "our DFT code", "energy_above_hull_meV_per_atom": 0, "magnetic_order": "antiferromagnetic", "kind_of_order_is_decided_in_this_method": false}, "notes_on_the_results": {"notes": ["The remaining notes are on the crystal's structure and ground state.", "The magnetic order is undecided, since the lowest states are too close to rank with confidence."]}, "run_times": {"this_property": ["Our DFT code, r²SCAN+U single point with Bader charges (60 atoms, 75 k-points, spin-polarised): 92 s on 16 vCPUs (AMD EPYC)."]}}